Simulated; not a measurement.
{"formula": "C5H9N3", "space_group": "P2_1/c", "property": "orbital make-up of the electronic states", "method": {"name": "r²SCAN+rVV10, with Löwdin's projections of the states", "program": "our DFT code", "known_error": "In our tests on 61 crystals, our DFT code and VASP agreed within 0.05 eV on a centre and 1 point on a share nine times in ten, but another choice of orbitals often changes a share by 10 to 60% of itself, and typically moves a centre by 0.1 eV, or by 0.3 for an early metal's d and 0.7 for a metal's p."}, "notes": ["Our DFT code projects the states on free atoms' orbitals, made orthogonal by Löwdin's method, and our own script averages over energy, so counts and shares are approximate.", "A shell's centre is the mean energy of the middle 80% of its filled states, over all its element's atoms, and its marks are the means around their 10% and 90% points. Its count includes its share of the bonds, so a formally empty shell has one too.", "Energies are from the valence-band top, and states are counted down to −12 eV. A shell may have gaps between its marks, so its centre is a mean and needn't be a level. Weight in a distant band can pull a mark far out, and the centre too.", "The shares of the highest filled and the lowest empty state are means over any states that are degenerate with them. Those within 0.3 eV can differ, since a flatter band nearby can outweigh that state.", "The rest of the states lies in shells that aren't named, such as most elements' outer s, or in no orbital, as between the atoms.", "The remaining notes are on the crystal's structure and ground state.", "In a crystal of molecules, the gap in r²SCAN+rVV10 was typically 35 to 45% narrower than by G₀W₀ in our tests."], "caution": "Some of these results are doubtful; see the notes after them.", "values": {"filled_shells": {"C 2p": {"electrons_per_atom": 2.7, "centre_eV": -5.76, "lower_mark_eV": -9.4, "upper_mark_eV": -3.5}, "H 1s": {"electrons_per_atom": 0.7, "centre_eV": -6.1, "lower_mark_eV": -10.8, "upper_mark_eV": -2.2}, "N 2p": {"electrons_per_atom": 3.7, "centre_eV": -4.4, "lower_mark_eV": -10.1, "upper_mark_eV": -0.3}}, "shares_within_0.3_eV_of_the_valence_band_top_percent": {"N 2p": 78, "H 1s": 12, "C 2p": 7, "the rest": 3}, "shares_within_0.3_eV_of_the_conduction_band_bottom_percent": {"C 2p": 41, "N 2p": 23, "H 1s": 15, "the rest": 21}, "shares_of_the_highest_filled_state_percent": {"N 2p": 78, "H 1s": 12, "C 2p": 7, "the rest": 3}, "shares_of_the_lowest_empty_state_percent": {"C 2p": 45, "N 2p": 29, "H 1s": 11, "the rest": 15}}, "structure": {"cell": {"a": 6.93, "b": 10.119, "c": 7.235, "beta": 100.66}, "sites": [["C", "4e", 0.0424, 0.0938, 0.284], ["C", "4e", 0.059, 0.2464, 0.2888], ["C", "4e", 0.3541, 0.1469, 0.3638], ["C", "4e", 0.3863, 0.127, 0.8712], ["C", "4e", 0.4097, 0.6921, 0.5691], ["H", "4e", -0.0015, 0.0585, 0.1384], ["H", "4e", 0.0339, 0.7042, 0.8294], ["H", "4e", 0.0248, 0.2126, 0.9195], ["H", "4e", 0.0668, 0.5574, 0.1369], ["H", "4e", 0.3136, 0.6665, 0.6677], ["H", "4e", 0.33, 0.0896, 0.9938], ["H", "4e", 0.3394, 0.6605, 0.4283], ["H", "4e", 0.366, 0.5967, -0.0089], ["H", "4e", 0.3892, 0.0466, 0.7713], ["N", "4e", 0.2407, 0.4549, 0.8658], ["N", "4e", 0.267, 0.2375, 0.786], ["N", "4e", 0.4534, 0.6662, 0.0722]], "relaxed_in": "r²SCAN+rVV10", "starting_structure": "a measured one from the Crystallography Open Database"}, "ground_state": {"method": "r²SCAN+rVV10", "program": "our DFT code", "energy_above_hull_meV_per_atom": 167, "magnetic_order": "none"}, "notes_on_the_results": {"notes": ["What a shell has below the lowest energy that is counted, as in the 2s bands of N, O and F, is left out, so its count can be short. That limit may run through a band here, so the marks and centres of H 1s and N 2p may depend on it.", "The remaining notes are on the crystal's structure and ground state.", "Its volume ends 8% smaller than in the measured structure from which it began. The calculation leaves out thermal and zero-point expansion.", "Another structure of this formula, in space group P2_12_12_1, made of separate C₅H₉N₃ molecules whose atoms are bonded differently, lies 31 meV per atom below the crystal."]}, "run_times": {"this_property": ["Our DFT code, r²SCAN+rVV10 single point with density of states (68 atoms, 48 k-points, 384-point k-mesh for the density of states): 2.1 min on 16 vCPUs (Intel Xeon)."]}}